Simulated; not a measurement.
{"formula": "CdSe", "space_group": "P6_3mc", "property": "a U for most anions' p and metals' d shells, and the gap", "method": {"name": "ACBN0, starting from the crystal as relaxed in r²SCAN+rVV10", "program": "Octopus 16.4; Quantum ESPRESSO 7.5", "run_in": "PBEsol+U by ACBN0", "as_run": ["Octopus calculated a U, less its J, for each shell below, from its own orbitals and occupations by ACBN0, self-consistently in PBEsol, without spin or spin–orbit coupling and with no atom moved."], "by_quantity": ["band gap: PBEsol with ACBN0's U's"], "in_general": "ACBN0 gives most anions' p shells and most metals' filled or filling d shells a U, from their Hartree–Fock energy, self-consistently in PBEsol without spin–orbit coupling. Its orbitals aren't orthogonalised, which can change gaps by 1 eV. A magnet starts from its ground state's order, and its orbitals' states aren't searched. On 67 crystals, four magnetic, our tests missed measured gaps by 0.5 eV on average, and by up to 2.4. Octopus calculates the U's and the bands, and Quantum ESPRESSO checks the gap with the same U's. Our own scripts read the gaps from them."}, "notes": ["Octopus calculated a U, less its J, for each shell below, from its own orbitals and occupations by ACBN0, self-consistently in PBEsol, without spin or spin–orbit coupling and with no atom moved.", "Hubbard U: Cd 4d 13.90 and Se 4p 4.42 eV. No other shell gets one. A state counts towards a U by its share on that shell, so the U is smaller, often by half, where the shell's band mixes with another.", "The band edges were sought on the k-mesh, and at the ground state's own edges and nearest valleys."], "values": {"band_gap_by_ACBN0_in_eV": 1.86, "mean_U_of_the_most_electronegative_anion's_p_shell_by_ACBN0_in_eV": 4.4}, "structure": {"cell": {"a": 4.317, "c": 7.041}, "sites": [["Cd", "2b", "1/3", "2/3", 0], ["Se", "2b", "1/3", "2/3", 0.3759]], "relaxed_in": "r²SCAN+rVV10", "starting_structure": "a measured one from the Crystallography Open Database"}, "notes_on_the_results": {"notes": ["Band gap: those U's give 1.86 eV (Quantum ESPRESSO, which checks it, gives 1.89 eV). It is direct. In plain PBEsol, on the same structure, the gap is 0.51 eV."]}, "run_times": {"this_calculation": ["Octopus, PBEsol ACBN0 self-consistent DFT+U ground state with a second run without U (4 atoms, 32 k-points, 26×26×42 real-space grid): 3.7 min on 16 vCPUs (Intel Xeon)."]}}